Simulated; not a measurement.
{"formula": "SrAu2SiTe4", "space_group": "I222", "property": "Mössbauer parameters", "of": {"nucleus": "197Au"}, "method": {"name": "r²SCAN+rVV10", "program": "dft", "known_error": "Those of linear gold(I) were 11 to 38% too small, and those of square-planar gold(III) up to 1.9 mm/s off, most of all where the measured one is near zero."}, "notes": ["Spin–orbit coupling is left out, which can move the gradients at and beside Au and Te. In our tests it moved some heavy elements' by next to nothing, and Bi's in Bi₂Se₃ by over half.", "The remaining notes are on the crystal's structure and ground state.", "The ground state's two gaps alone don't show whether spin–orbit coupling has inverted the bands.", "Without spin–orbit coupling, a narrow gap in r²SCAN+rVV10 of a compound of Sb, Te, Hg or Tl can be too wide as well as too narrow."], "values": {"sites": {"Au": {"isomer_shift_mm_per_s": null, "quadrupole_splitting_mm_per_s": -3.79, "Vzz_1e21_V_per_m2": -35.7, "asymmetry": 0.08, "Vzz_axis": "towards a neighbouring Te"}}}, "structure": {"cell": {"a": 7.181, "b": 8.289, "c": 8.372}, "sites": [["Sr", "2a", 0, 0, 0], ["Au", "4h", 0.5, 0.3236, 0], ["Si", "2d", 0, 0.5, 0], ["Te", "8k", 0.2019, 0.3261, 0.1796]], "relaxed_in": "r²SCAN+rVV10", "starting_structure": "a calculated one from the Alexandria database"}, "ground_state": {"method": "r²SCAN+rVV10", "program": "dft", "energy_above_hull_meV_per_atom": 60, "magnetic_order": "none"}, "notes_on_the_results": {"notes": ["The parameters are for atoms at rest. Velocities are for the γ ray of 77.3 keV. The splitting has the sign of eQVzz, for the ground level's tabulated quadrupole moment Q of +547 mb (Stone, IAEA, INDC(NDS)-0833, 2021).", "At Au the isomer shift comes out as +1.86 mm/s.", "By Löwdin's projections in the DFT code, Au's d orbitals hold 9.77 electrons, and dxy + dx²−y² − (dxz + dyz)/2 − dz² is +0.14, with z along the axis of Vzz. These counts move charge from anions to cations, so they compare only between sites with like neighbours, and to about 0.03 electron. A positive imbalance makes Vzz more positive, but uneven p orbitals, which aren't counted, often outweigh it.", "The isomer shift is against a source in Pt, from the density at the nucleus by a straight line that is fitted to the measured shifts of 12 sites. It misses those by nearly a fifth of their range, so the shift isn't given as a value."]}, "run_times": {"this_property": ["r²SCAN+rVV10 single point with electric field gradients (8 atoms, 192 k-points): 20 s on 4 vCPUs (Intel Xeon).", "r²SCAN+rVV10 single point (8 atoms, 192 k-points): 34 s on 4 vCPUs (AMD EPYC).", "Together these used 3.6 vCPU-minutes."]}}